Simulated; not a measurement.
{"material": "amorphous SiO₂/largely crystalline HfO₂ with an oxide layer of Lu", "family": "dipole layers between amorphous silica and largely crystalline hafnia", "design": {"dopant": "Lu", "codopant": null, "share": 50}, "added_cations_1e14_per_cm2": {"Lu": 7.26}, "method": "Learned potentials made this structure. NEP89 quenched the two films, and PET-MAD relaxed them, and then, with every mass set to 25 u, melted the middle of the stack at 5000 K, held it at 3200 K for 4.5 ps, cooled it to 1400 K in 9 ps and then to 100 K, and relaxed it. r²SCAN at 500 eV (PAW, Γ point, dipole correction) then relaxed it for up to 12 steps, towards 0.12 eV/Å. Atoms tagged 0 stayed where the potentials put them, and those tagged 2 moved as one body. The undoped stacks' and crystalline oxides' values were calculated beforehand in the DFT code, with the same PAW files. A threshold shift is the vacuum step of a blank, which is the same stack with a layer of HfO₂, less this stack's.", "check_against_measurements": "This method missed its check: for six elements, differences between mean shifts were 0.32 V off, where 0.25 was allowed and predicting no change gives 0.44. That supports a large change's direction, and not its size. The other quantities are unchecked. No measured shift was compared for Lu.", "limits": "There is no silicon channel, gate metal or fixed charge, and the layer was put at the interface by hand. The potentials have no explicit long-range electrostatics. PET-MAD's energies favour large dipoles more than r²SCAN's do, so it probably exaggerates differences between layers. The slab's free faces can set its gap. The melt's height is fixed by an assumed volume for each oxide, which the added thickness mostly repeats.", "note": "This is one small glass. Its step scatters from glass to glass by 0.6 to 1.2 V, depending on the layer, so only the mean of many is a prediction. A state's shares are as the DFT code divides it among the atoms, and another division would give other shares.", "zero_of_the_shifts": "The blank only adds HfO₂ to HfO₂, which should shift nothing, yet its vacuum step lies 0.26 ± 0.05 V from that of the stack with no layer, for an unknown cause. So the zero of these shifts is unsure by about that much, and those from the blank were mostly more negative than the measured ones. This layer's mean shift is negative from the blank and positive from the stack with no layer, so the calculation doesn't show which way it moves a threshold.", "threshold_shift_of_all_cells_V": {"mean": -0.252, "standard_error": 0.076, "cells": 128, "mean_from_the_stack_with_no_layer": 0.013}, "r2SCAN": {"vacuum_step_hafnia_less_silica_eV": -1.02, "slab_gap_eV": 3.802, "highest_filled_state_shares": {"Si": 0.0, "O": 0.82, "Hf": 0.01, "Lu": 0.17}, "lowest_empty_state_shares": {"Si": 0.01, "O": 0.4, "Hf": 0.59, "Lu": 0.0}, "threshold_shift_V": 0.399, "largest_force_left_eV_per_angstrom": 0.113, "dopants": {"Lu": {"effective_coordination_number": 5.07, "oxygen_bond_angstrom": 2.189, "share_of_its_oxygens_on_Si": 0.52, "share_of_its_oxygens_on_Hf": 0.48}}, "Si_O_Si_bridges": 41, "oxygens_on_one_Si": 14, "O_O_bonds": 0}, "structure_from_the_learned_potentials": {"cell_angstrom": [10.5, 10.5, 29.0], "elements": "Si O O Si Si O O O O Si O O O Si O Si O Si O O O O Si O Si Si Si Si O O Si O O O Si Si Si Si O O O O Si O O O Si O O O O O O O O Si O O O O O O O O O Si O Si O Si O Si O O O Hf O O Hf O Hf Hf Hf O O Hf Hf O Hf O O O Hf O Hf O O O O O Hf Hf O O Hf O Hf O O O O O O Hf Hf O O Hf O O O O O Hf O Hf O O O Hf O Hf O O O Hf Hf O O Hf O O O O Lu Lu O O O O Lu O Lu O Lu O Lu Lu O Lu O O O O", "tags": "01111010111010101101110001110011001101001000010100111111110111100010000121221121212121122221121111212221221111211112212212112222221221121211212111111111111111111111", "positions_angstrom": [[6.169, 8.598, 8.426], [4.244, 0.36, 11.839], [9.648, 3.189, 9.522], [8.077, 2.372, 13.026], [2.654, 0.183, 12.124], [3.147, 6.063, 6.667], [1.246, 6.82, 11.78], [7.966, 6.501, 5.923], [6.014, 6.014, 11.261], [6.202, 8.463, 15.132], [10.19, 9.691, 14.997], [3.481, 0.656, 8.086], [6.858, 1.53, 12.268], [1.668, 5.991, 7.357], [9.756, 9.557, 12.123], [1.436, 3.488, 6.058], [10.471, 7.154, 14.237], [3.58, 8.171, 13.467], [7.749, 8.847, 8.617], [2.524, 3.089, 15.859], [5.588, 1.154, 9.993], [1.136, 4.83, 13.798], [9.06, 3.06, 6.403], [9.16, 4.525, 7.048], [2.323, 1.757, 8.274], [9.729, 3.96, 10.91], [7.62, 6.216, 11.564], [1.77, 6.06, 10.412], [2.502, 4.258, 5.044], [5.231, 5.897, 5.267], [8.888, 7.936, 9.309], [8.61, 1.201, 14.08], [0.892, 1.212, 8.796], [1.892, 6.64, 8.836], [10.416, 9.953, 10.744], [9.683, 0.731, 15.266], [6.396, 6.218, 6.41], [1.134, 6.402, 13.415], [6.425, 4.864, 7.348], [9.197, 1.808, 7.437], [7.193, 7.297, 15.563], [5.918, 7.503, 7.266], [6.14, 3.351, 6.771], [2.119, 2.193, 6.722], [5.834, 2.175, 7.84], [2.814, 2.752, 9.456], [3.899, 4.96, 5.694], [9.387, 2.915, 12.13], [10.445, 3.09, 5.463], [4.702, 3.563, 6.022], [4.072, 7.822, 11.973], [1.565, 10.197, 11.007], [0.845, 4.634, 10.732], [7.428, 3.508, 13.93], [5.245, 7.912, 9.656], [5.374, 1.554, 11.528], [4.706, 2.978, 11.792], [9.452, 0.636, 10.07], [7.493, 2.953, 5.888], [3.405, 5.768, 10.652], [10.261, 8.714, 9.66], [8.559, 5.036, 10.96], [0.305, 1.891, 15.321], [9.209, 6.753, 8.254], [0.376, 6.528, 6.436], [5.028, 0.92, 8.505], [7.447, 9.188, 18.378], [9.854, 1.72, 8.919], [5.696, 10.062, 8.005], [9.309, 6.097, 6.806], [1.32, 4.409, 7.417], [4.728, 6.892, 10.82], [7.378, 10.275, 22.138], [3.79, 8.942, 18.33], [2.125, 2.539, 23.903], [5.629, 3.911, 22.428], [5.618, 1.21, 19.907], [7.684, 6.192, 18.581], [3.88, 6.494, 23.531], [8.855, 1.079, 19.677], [2.128, 3.909, 22.43], [2.22, 10.271, 18.424], [9.128, 9.161, 22.431], [2.158, 1.171, 20.069], [5.631, 5.349, 23.954], [7.265, 2.342, 19.866], [0.508, 7.68, 19.87], [7.377, 7.749, 21.946], [0.38, 6.496, 23.531], [0.376, 7.748, 21.946], [9.128, 7.79, 23.904], [5.767, 9.554, 16.223], [2.163, 5.096, 18.584], [5.63, 0.099, 23.954], [9.109, 4.716, 18.332], [4.558, 1.461, 14.89], [5.618, 3.748, 20.298], [6.19, 1.551, 17.148], [2.125, 7.789, 23.906], [1.496, 5.743, 16.686], [2.128, 9.16, 22.432], [7.38, 6.496, 23.53], [3.873, 7.748, 21.947], [9.196, 8.689, 20.224], [0.378, 1.246, 23.528], [0.378, 10.273, 22.14], [0.435, 2.301, 19.734], [5.615, 8.956, 20.29], [0.438, 0.819, 18.299], [10.499, 5.993, 19.01], [0.374, 2.497, 21.944], [0.349, 8.695, 18.027], [3.924, 6.183, 18.269], [5.696, 5.05, 18.579], [7.261, 7.789, 19.815], [9.128, 0.099, 23.954], [3.872, 2.497, 21.945], [0.804, 4.062, 15.784], [0.38, 5.025, 22.141], [2.129, 0.098, 23.955], [2.042, 3.7, 20.232], [5.626, 2.54, 23.9], [2.199, 6.479, 20.053], [3.933, 7.598, 19.786], [2.131, 5.348, 23.956], [3.879, 1.246, 23.529], [9.126, 2.54, 23.9], [3.879, 5.024, 22.141], [5.626, 7.79, 23.902], [9.129, 3.911, 22.428], [7.88, 6.465, 13.114], [7.379, 1.247, 23.527], [3.878, 10.273, 22.141], [9.227, 3.63, 20.213], [3.89, 3.749, 18.398], [5.628, 9.161, 22.43], [3.851, 2.29, 19.824], [7.374, 2.5, 21.944], [7.359, 3.646, 18.391], [9.236, 10.143, 18.34], [9.13, 5.349, 23.954], [3.665, 1.142, 18.036], [7.379, 5.026, 22.138], [2.747, 9.609, 13.406], [4.601, 2.861, 16.523], [6.529, 0.793, 15.236], [2.448, 7.166, 14.092], [0.515, 3.582, 18.054], [9.26, 4.662, 16.276], [8.72, 0.531, 16.57], [2.459, 1.102, 14.984], [2.147, 1.612, 12.72], [2.756, 3.293, 11.42], [2.064, 9.005, 20.228], [5.512, 10.278, 18.225], [6.999, 9.411, 14.057], [7.436, 5.221, 15.209], [1.051, 8.17, 15.97], [5.803, 4.687, 16.508], [8.851, 8.466, 13.578], [2.141, 9.935, 16.332], [4.796, 7.969, 14.461], [5.665, 6.49, 20.032], [8.184, 7.484, 10.71]]}, "structure_after_r2SCAN": {"cell_angstrom": [10.5, 10.5, 29.0], "elements": "Si O O Si Si O O O O Si O O O Si O Si O Si O O O O Si O Si Si Si Si O O Si O O O Si Si Si Si O O O O Si O O O Si O O O O O O O O Si O O O O O O O O O Si O Si O Si O Si O O O Hf O O Hf O Hf Hf Hf O O Hf Hf O Hf O O O Hf O Hf O O O O O Hf Hf O O Hf O Hf O O O O O O Hf Hf O O Hf O O O O O Hf O Hf O O O Hf O Hf O O O Hf Hf O O Hf O O O O Lu Lu O O O O Lu O Lu O Lu O Lu Lu O Lu O O O O", "tags": "01111010111010101101110001110011001101001000010100111111110111100010000121221121212121122221121111212221221111211112212212112222221221121211212111111111111111111111", "positions_angstrom": [[6.169, 8.598, 8.426], [4.269, 0.497, 11.842], [9.728, 3.224, 9.466], [8.133, 2.586, 12.898], [2.677, 0.28, 12.068], [3.147, 6.063, 6.667], [1.271, 7.024, 11.687], [7.966, 6.501, 5.923], [6.072, 6.08, 11.252], [6.272, 8.821, 14.994], [10.236, 10.015, 14.879], [3.481, 0.656, 8.086], [6.887, 1.755, 12.179], [1.668, 5.991, 7.357], [9.869, 9.583, 12.062], [1.436, 3.488, 6.058], [10.574, 7.471, 14.148], [3.67, 8.319, 13.418], [7.749, 8.847, 8.617], [2.605, 3.509, 15.676], [5.601, 1.172, 9.98], [1.107, 5.075, 13.646], [9.06, 3.06, 6.403], [9.16, 4.525, 7.048], [2.323, 1.757, 8.274], [9.776, 4.088, 10.797], [7.684, 6.297, 11.491], [1.798, 6.171, 10.406], [2.502, 4.258, 5.044], [5.231, 5.897, 5.267], [8.932, 7.985, 9.27], [8.706, 1.396, 13.873], [0.892, 1.212, 8.796], [1.892, 6.64, 8.836], [10.48, 9.994, 10.679], [9.776, 1.073, 15.093], [6.396, 6.218, 6.41], [1.181, 6.651, 13.326], [6.425, 4.864, 7.348], [9.197, 1.808, 7.437], [7.376, 7.708, 15.351], [5.918, 7.503, 7.266], [6.14, 3.351, 6.771], [2.119, 2.193, 6.722], [5.834, 2.175, 7.84], [2.812, 2.794, 9.412], [3.899, 4.96, 5.694], [9.452, 3.105, 12.05], [10.445, 3.09, 5.463], [4.702, 3.563, 6.022], [4.197, 7.945, 11.948], [1.629, 10.264, 10.93], [0.859, 4.773, 10.679], [7.486, 3.673, 13.871], [5.252, 7.932, 9.634], [5.389, 1.681, 11.481], [4.712, 3.111, 11.675], [9.446, 0.663, 10.073], [7.493, 2.953, 5.888], [3.43, 5.86, 10.677], [10.309, 8.783, 9.559], [8.558, 5.115, 10.803], [0.377, 2.255, 15.111], [9.209, 6.753, 8.254], [0.376, 6.528, 6.436], [5.028, 0.92, 8.505], [7.555, 9.79, 18.18], [9.854, 1.72, 8.919], [5.696, 10.062, 8.005], [9.309, 6.097, 6.806], [1.32, 4.409, 7.417], [4.771, 6.943, 10.824], [7.49, 10.943, 21.895], [3.897, 9.531, 18.121], [2.237, 3.207, 23.661], [5.741, 4.579, 22.185], [5.731, 1.843, 19.665], [7.833, 6.79, 18.386], [3.992, 7.162, 23.288], [8.981, 1.713, 19.467], [2.24, 4.577, 22.188], [2.335, 10.854, 18.22], [9.24, 9.829, 22.188], [2.275, 1.79, 19.857], [5.743, 6.017, 23.712], [7.376, 2.961, 19.638], [0.625, 8.258, 19.648], [7.489, 8.417, 21.704], [0.492, 7.164, 23.288], [0.488, 8.416, 21.704], [9.24, 8.458, 23.661], [5.882, 9.945, 16.067], [2.279, 5.687, 18.361], [5.742, 0.767, 23.711], [9.215, 5.309, 18.132], [4.637, 1.905, 14.663], [5.727, 4.389, 20.059], [6.304, 2.064, 16.874], [2.238, 8.457, 23.663], [1.586, 6.185, 16.46], [2.24, 9.828, 22.189], [7.492, 7.164, 23.287], [3.985, 8.416, 21.705], [9.316, 9.317, 20.0], [0.491, 1.914, 23.286], [0.49, 10.941, 21.898], [0.536, 2.877, 19.525], [5.726, 9.582, 20.058], [0.551, 1.377, 18.11], [10.652, 6.562, 18.768], [0.487, 3.165, 21.702], [0.439, 9.24, 17.828], [4.023, 6.781, 18.039], [5.793, 5.646, 18.329], [7.375, 8.4, 19.59], [9.24, 0.767, 23.711], [3.984, 3.165, 21.702], [0.864, 4.438, 15.664], [0.492, 5.693, 21.898], [2.241, 0.766, 23.712], [2.163, 4.32, 19.999], [5.738, 3.208, 23.657], [2.319, 7.095, 19.826], [4.049, 8.199, 19.562], [2.243, 6.016, 23.713], [3.991, 1.914, 23.286], [9.238, 3.208, 23.657], [3.991, 5.692, 21.898], [5.738, 8.458, 23.659], [9.241, 4.579, 22.186], [8.0, 6.562, 13.029], [7.491, 1.915, 23.284], [3.99, 10.941, 21.898], [9.327, 4.267, 19.985], [4.011, 4.335, 18.142], [5.74, 9.829, 22.187], [3.958, 2.906, 19.59], [7.486, 3.168, 21.701], [7.456, 4.239, 18.148], [9.359, 10.707, 18.178], [9.242, 6.017, 23.711], [3.768, 1.727, 17.805], [7.492, 5.694, 21.896], [2.781, 9.717, 13.345], [4.712, 3.365, 16.278], [6.601, 1.187, 14.991], [2.567, 7.27, 13.97], [0.62, 4.101, 17.852], [9.352, 5.107, 16.093], [8.817, 1.0, 16.397], [2.551, 1.533, 14.832], [2.147, 1.728, 12.607], [2.753, 3.416, 11.352], [2.15, 9.626, 20.001], [5.618, 10.845, 18.016], [6.967, 9.725, 13.823], [7.548, 5.543, 14.997], [1.147, 8.612, 15.812], [5.873, 5.221, 16.276], [8.849, 8.677, 13.561], [2.222, 10.407, 16.164], [4.855, 8.205, 14.462], [5.778, 7.113, 19.765], [8.258, 7.576, 10.69]]}, "run_times": ["melt and quench of 2 cells with the learned potential PET-MAD, 64 runs (164 atoms): 2,737 to 4,659 s each on 4 vCPUs (AMD EPYC, Intel Xeon).", "r²SCAN relaxation, 128 runs (164 atoms): 130 to 1,307 s each on 16 vCPUs (AMD EPYC, Intel Xeon).", "HSE06 single point, 4 runs (164 atoms): 473 to 563 s each on 16 vCPUs (AMD EPYC)."]}